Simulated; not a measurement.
{"material": "amorphous Ge₃₉Si₂₄Te₃₇", "family": "selector and phase-change alloys", "design": {"base": "Te", "second": "Si", "second_percent": 24, "third": "Ge", "third_percent": 39, "fourth": null, "fourth_percent": 0}, "nominal_atomic_percent": {"Ge": 39.0, "Si": 24.0, "Te": 37.0}, "method": "One cell of this glass, which learned potentials quenched from the melt and DFT then relaxed. One cell's values scatter about the glass's. The melts were cooled under a load, which was chosen to bring six trial glasses near their measured densities. So fast a quench leaves more disorder than a real glass has, and the composition may really crystallise or unmix. VASP then calculated the cells in r²SCAN+rVV10 at one k-point, without spin. A cell counts as relaxed if no force is over 0.15 eV/Å. A learned potential proposes how the ions follow a strain or a field, and directions in which it slides are pinned. That can leave one cell's modulus a fifth too high. The moduli are Voigt's averages, an upper bound. Neighbours are counted within 0.4 Å of the sum of their covalent radii but not across four-membered rings, and their means are over the atoms. The mean bond length averages each kind of bond's median. The formation energy is from the elements' crystals and molecules, whose runs had their own cutoff and k-meshes, with no correction. The electrons' responses are plain r²SCAN's. The spectrum is of independent electrons on a finer mesh, with the empty bands raised by HSE06's shift. Tauc's line is fitted where α is 100,000 to 400,000 per cm. The index is at 1550 nm, from that spectrum alone. The index leaves out the defects' absorption, below the Tauc gap or under 0.25 eV in r²SCAN. A nearly gapless cell's index can be a fifth from the others'.", "check_against_measurements": {"summary": "Against measurements on chalcogenide films and glasses, this method's mean error, and its root-mean-square error in a change, were: density 3% low and 4% (32 cases, and 1 with no value); Young's modulus 14% low and 20% (32 cases); index 7% high and 11% (18 cases); dielectric constant κ 4% high and 24% (8 cases, and 2 with no value); Tauc gap 22% low and 29% (27 cases). Over amorphous materials of all sorts, they were 1% high and 2% for 50 bond lengths, and 1% high and 13% for 53 coordination numbers. Between like materials the Tauc gap did no better than predicting no change. There were too few cases to judge dielectric constant κ. No formation energy or thermal conductivity was compared.", "properties": {"density": {"bar": "met", "least_change_taken_as_resolved": "10%"}, "Young's modulus": {"bar": "missed, with an error in a change of 20%, against a bar of 13% and 44% for predicting no change", "least_change_taken_as_resolved": "22%"}, "refractive index": {"bar": "missed, with an error in a change of 11%, against a bar of 3.5% and 22% for predicting no change", "least_change_taken_as_resolved": "13%"}, "mean bond length": {"bar": "missed, with an error in a change of 2.7% among films, against a bar of 2% and 22% for predicting no change", "least_change_taken_as_resolved": "4%"}, "mean coordination number": {"bar": "missed, with an error in a change of 13% (15% among films), against a bar of 10% and 69% for predicting no change", "least_change_taken_as_resolved": "17%"}}, "failed": {"Tauc gap, between like materials": "an error in a change of 29%, against a bar of 9% and 24% for predicting no change"}}, "atoms_in_the_cell": {"Ge": 39, "Si": 24, "Te": 37}, "density_g_per_cm3": 4.843, "youngs_modulus_gpa": 39.594, "mean_coordination": 3.26, "mean_bond_length_angstrom": 2.554, "formation_energy_ev_per_atom": 0.114, "static_dielectric_constant": 20.346, "refractive_index": 4.348, "tauc_gap_ev": 0.585, "bulk_modulus_gpa": 28.84, "shear_modulus_gpa": 15.574, "electronic_dielectric_constant": 14.588, "hse06_gap_between_levels_at_gamma_ev": 0.746, "failures": [], "structure_from_the_learned_potential": {"cubic_cell_side_angstrom": 14.18, "positions_angstrom": {"Ge": [[7.085, 6.296, 7.357], [1.238, 13.33, 3.55], [10.06, 8.178, 2.679], [5.475, 0.453, 10.107], [12.605, 5.135, 0.538], [3.247, 8.494, 0.64], [4.896, 12.927, 5.702], [4.681, 4.956, 7.586], [9.497, 11.341, 6.212], [8.259, 8.847, 1.083], [13.407, 13.794, 2.163], [0.929, 3.084, 2.429], [11.52, 13.986, 13.024], [2.091, 7.272, 8.742], [7.843, 9.855, 5.305], [6.297, 7.153, 1.04], [12.169, 3.387, 11.453], [13.207, 5.413, 12.355], [5.453, 2.378, 3.062], [2.661, 2.204, 0.757], [11.669, 13.307, 10.689], [10.144, 12.737, 0.445], [0.898, 13.923, 5.981], [13.107, 13.21, 7.288], [11.439, 8.592, 13.007], [3.141, 1.043, 9.101], [2.94, 13.571, 7.25], [4.81, 12.547, 0.892], [1.223, 5.606, 5.455], [8.683, 2.468, 11.4], [11.416, 12.253, 2.531], [12.875, 1.972, 2.675], [2.762, 10.937, 0.884], [10.706, 2.133, 13.065], [0.345, 2.142, 6.101], [2.174, 6.183, 0.48], [12.797, 10.858, 8.126], [12.657, 7.454, 10.952], [6.572, 8.902, 7.22]], "Si": [[8.151, 13.523, 3.51], [2.887, 3.447, 8.751], [11.328, 0.172, 6.05], [1.724, 3.382, 4.659], [11.267, 9.815, 6.613], [10.639, 6.186, 1.429], [11.73, 9.878, 2.662], [0.385, 5.325, 1.836], [8.425, 11.942, 8.303], [13.41, 0.142, 9.411], [12.357, 2.068, 5.079], [9.509, 13.507, 9.69], [2.504, 12.788, 11.704], [5.553, 4.399, 10.958], [10.173, 12.943, 4.547], [13.046, 2.452, 9.396], [1.414, 5.829, 12.416], [11.159, 3.185, 8.21], [13.724, 13.776, 13.928], [1.326, 0.242, 10.497], [0.605, 3.404, 8.174], [8.929, 7.82, 4.724], [2.846, 11.34, 8.221], [11.454, 3.063, 1.011]], "Te": [[3.898, 11.063, 10.484], [7.952, 13.844, 11.604], [3.344, 6.891, 6.145], [1.08, 8.157, 11.49], [6.462, 2.883, 9.141], [13.016, 10.052, 4.823], [8.204, 0.152, 1.114], [7.659, 9.851, 9.425], [9.393, 10.509, 13.388], [2.988, 3.869, 11.356], [14.043, 6.899, 3.716], [9.558, 1.174, 7.783], [4.645, 8.306, 2.817], [4.369, 10.304, 6.46], [6.494, 13.531, 7.777], [3.643, 0.222, 2.622], [13.987, 5.83, 7.75], [7.235, 1.294, 4.742], [6.943, 3.844, 12.962], [10.276, 7.496, 6.882], [4.215, 14.125, 12.959], [4.123, 4.587, 1.121], [9.5, 4.09, 2.288], [10.236, 4.744, 9.949], [0.802, 11.591, 13.214], [10.963, 4.039, 5.826], [7.201, 6.032, 4.614], [0.952, 9.667, 7.653], [6.911, 11.228, 3.243], [5.164, 6.637, 9.876], [13.176, 8.983, 0.797], [4.078, 2.834, 5.386], [9.407, 6.884, 13.478], [5.163, 8.366, 13.096], [0.587, 1.565, 12.636], [12.077, 10.749, 10.597], [1.807, 10.811, 3.308]]}}, "structure_relaxed_by_dft": {"cubic_cell_side_angstrom": 14.13, "positions_angstrom": {"Ge": [[6.808, 6.001, 7.622], [1.377, 13.668, 3.494], [9.975, 8.116, 2.654], [5.469, 0.159, 9.926], [12.517, 5.119, 0.55], [3.208, 8.685, 0.801], [4.677, 12.746, 5.507], [4.514, 4.631, 7.262], [9.471, 11.193, 6.127], [8.113, 8.714, 1.032], [13.331, 13.63, 2.267], [0.968, 2.943, 2.413], [11.444, 13.875, 13.02], [2.096, 7.294, 8.655], [7.76, 9.7, 5.28], [6.124, 7.036, 1.107], [12.057, 3.394, 11.443], [13.117, 5.425, 12.323], [5.887, 2.877, 2.944], [2.86, 2.224, 0.787], [11.592, 13.276, 10.671], [10.052, 12.602, 0.459], [0.791, 13.791, 5.92], [13.005, 13.158, 7.312], [11.222, 8.588, 12.94], [3.133, 1.041, 9.074], [2.833, 13.528, 7.22], [5.103, 12.673, 0.717], [1.173, 5.547, 5.382], [8.677, 2.299, 11.412], [11.283, 12.15, 2.538], [12.806, 1.887, 2.669], [2.921, 11.182, 1.046], [10.646, 2.073, 13.091], [0.324, 2.078, 6.149], [2.088, 6.349, 0.495], [12.698, 10.801, 8.108], [12.404, 7.414, 10.884], [6.554, 8.717, 7.279]], "Si": [[8.062, 13.557, 3.564], [2.825, 3.424, 8.722], [11.24, 0.152, 6.037], [1.708, 3.293, 4.668], [11.243, 9.683, 6.549], [10.517, 6.157, 1.379], [11.649, 9.803, 2.674], [0.394, 5.218, 1.796], [8.402, 11.85, 8.17], [13.332, 0.163, 9.411], [12.3, 2.043, 5.067], [9.462, 13.411, 9.587], [2.501, 12.787, 11.665], [5.638, 4.282, 10.963], [10.077, 12.867, 4.545], [12.966, 2.466, 9.406], [1.36, 5.939, 12.354], [11.1, 3.22, 8.205], [13.636, 13.747, 13.976], [1.282, 0.292, 10.495], [0.569, 3.407, 8.176], [8.804, 7.648, 4.656], [2.842, 11.324, 8.209], [11.397, 3.028, 1.05]], "Te": [[3.937, 11.069, 10.466], [7.96, 13.717, 11.578], [3.344, 6.748, 6.035], [0.938, 8.177, 11.259], [6.349, 2.726, 9.099], [13.037, 9.928, 4.792], [8.281, 0.237, 1.162], [7.671, 9.826, 9.426], [9.196, 10.454, 13.259], [2.993, 3.953, 11.302], [13.803, 6.717, 3.668], [9.493, 1.207, 7.76], [4.633, 8.271, 2.938], [4.35, 10.168, 6.496], [6.57, 13.45, 7.387], [4.371, 0.582, 2.51], [13.945, 5.863, 7.724], [7.609, 1.663, 4.644], [6.894, 3.566, 13.018], [10.127, 7.432, 6.881], [4.229, 0.09, 12.807], [4.094, 4.732, 0.908], [9.433, 4.075, 2.311], [10.155, 4.79, 9.916], [0.908, 11.636, 13.304], [11.038, 4.108, 5.826], [7.058, 5.899, 4.474], [0.944, 9.66, 7.588], [6.766, 11.261, 3.343], [5.641, 6.619, 10.066], [13.057, 9.026, 0.725], [4.137, 2.748, 5.294], [9.219, 6.785, 13.376], [4.991, 8.344, 13.11], [0.617, 1.574, 12.7], [12.294, 10.781, 10.648], [2.052, 11.101, 3.507]]}}, "run_times": ["melt and quench on a learned NEP in LAMMPS, and an anneal on PET-MAD-S 1.6, 6 runs (100 atoms): 1,316 to 1,914 s each on 4 vCPUs (AMD EPYC).", "r²SCAN+rVV10 relaxation in VASP, 6 runs (100 atoms): 598 to 1,452 s each on 16 vCPUs (AMD EPYC, Intel Xeon).", "r²SCAN response to a field in VASP, 3 runs (100 atoms): 1,281 to 2,701 s each on 16 vCPUs (AMD EPYC, Intel Xeon).", "r²SCAN+rVV10 force constants in VASP, 3 runs (100 atoms): 532 to 848 s each on 16 vCPUs (AMD EPYC).", "r²SCAN+rVV10 elastic constants in VASP, 6 runs (100 atoms): 660 to 1,370 s each on 16 vCPUs (AMD EPYC, Intel Xeon).", "HSE06 levels in VASP, 4 runs (100 atoms): 137 to 169 s each on 16 vCPUs (AMD EPYC).", "r²SCAN optical spectrum in VASP, 4 runs (100 atoms): 480 to 851 s each on 16 vCPUs (AMD EPYC).", "r²SCAN response to a field in VASP, with no result: 87 s on 16 vCPUs (AMD EPYC)."]}